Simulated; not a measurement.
{"formula": "RhPtSn4", "space_group": "P4/mmm", "property": "electric field gradients and quadrupole couplings", "method": {"name": "r²SCAN", "program": "dft", "known_error": "In our tests on 74 crystals, 83 quadrupole couplings of various elements lay typically 10% from the measured ones, and within 25% four times in five, though small ones can be far off."}, "notes": ["Spin–orbit coupling is left out, which can move the gradients at and beside Pt and Sn. In our tests it moved some heavy elements' by next to nothing, and Bi's in Bi₂Se₃ by over half."], "caution": "Some of these results are doubtful; see the notes after them.", "values": {"sites": null}, "structure": {"cell": {"a": 4.521, "c": 6.421}, "sites": [["Rh", "1a", 0, 0, 0], ["Pt", "1d", 0.5, 0.5, 0.5], ["Sn", "4i", 0, 0.5, 0.2451]], "relaxed_in": "r²SCAN", "starting_structure": "a calculated one from the Alexandria database"}, "ground_state": {"method": "r²SCAN", "program": "dft", "energy_above_hull_meV_per_atom": 0, "magnetic_order": "none"}, "notes_on_the_results": {"notes": ["The gradients are for atoms at rest. Vzz is the tensor's principal value of largest size, in 10²¹ V/m², and η its asymmetry. None is given as a value, since a gradient at Pt didn't settle.", "The gradient at Pt didn't settle, since its Vzz of about +0.15 changes by 0.09 on a coarser mesh of k-points.", "Vzz at other sites: Rh −0.16, Sn −5.33 (with η = 0.88, so of unsure sign).", "At another element's site that isn't called unsure, a coarser mesh of k-points may change the gradient by up to a quarter, or by 0.04 × 10²¹ V/m² where it is small."]}, "run_times": {"this_property": ["r²SCAN single point with electric field gradients (6 atoms, 2,916 k-points, 800 eV cutoff): 27 s on 16 vCPUs (AMD EPYC).", "r²SCAN single point with electric field gradients (6 atoms, 1,372 k-points, 800 eV cutoff): 57 s on 4 vCPUs (AMD EPYC).", "Together these used 11 vCPU-minutes."]}}